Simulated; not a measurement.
{"formula": "PdAu8Al6", "space_group": "R-3", "property": "plasma frequency and Fermi velocity", "method": {"name": "r²SCAN", "program": "The DFT code and BoltzTraP2 26.3.1", "known_error": "In our tests on 28 metals, its plasma frequencies missed the measured ones by 13% in the median and were mostly too high, most of all in the magnets Fe and FeSn, at 1.7 and 2.6 times the measured."}, "notes": ["BoltzTraP2 interpolated the bands from 9900 irreducible k-points. The sums over the Fermi surface are at 300 K, without spin–orbit coupling. The plasma frequency is Drude's, unscreened. All electrons are taken to have one mean free path λ, which isn't calculated. Correlations that make electrons heavier are left out."], "caution": "The crystal's structure or ground state is in some doubt; see the notes after the results.", "structure": {"cell": {"a": 7.43, "c": 16.157}, "sites": [["Pd", "3a", 0, 0, 0], ["Au", "6c", 0, 0, 0.3673], ["Au", "18f", -0.0205, 0.3444, 0.2145], ["Al", "18f", 0.028, 0.6749, 0.9486]], "relaxed_in": "r²SCAN", "starting_structure": "a calculated one from the Alexandria database"}, "values": {"plasma_frequency_eV": 5.43, "rms_fermi_velocity_1e5_m_per_s": 8.03, "resistivity_times_mean_free_path_1e-16_ohm_m2": 14.5, "lowest_plasma_frequency_eV": 5.37, "highest_plasma_frequency_eV": 5.53, "resistivity_times_mean_free_path_along_best_axis_1e-16_ohm_m2": 13.8, "resistivity_times_mean_free_path_along_worst_axis_1e-16_ohm_m2": 14.9}, "ground_state": {"method": "r²SCAN", "program": "dft", "energy_above_hull_meV_per_atom": 49, "magnetic_order": "none"}, "notes_on_the_results": {"notes": ["The plasma frequency is 5.37 eV in the ab plane and 5.53 along c, with a root mean square of 5.43. On their own k-mesh, these sums have 0.30 states per eV and atom at the Fermi level.", "The resistivity times λ is 14.9 × 10⁻¹⁶ Ω m² in the ab plane and 13.8 along c, with a harmonic mean of 14.5.", "The remaining notes are on the crystal's structure and ground state.", "The crystal's relaxation moved far from the starting structure."]}, "run_times": {"this_property": ["r²SCAN single point with band energies, 24 runs (15 atoms, 162 k-points): from 10 s (bands at 56 k-points) to 56 s (bands at 990 k-points) on 16 vCPUs, summing to 15 min.", "BoltzTraP2, band interpolation and Boltzmann transport, 4 runs (15 atoms, 5 bands): from 9 s (56 irreducible k-points) to 19 s (1,150 irreducible k-points) on 4 vCPUs (AMD EPYC), summing to 54 s.", "BoltzTraP2, band interpolation and Boltzmann transport, 2 runs (15 atoms, 5 bands): 32 s (3,290 irreducible k-points) and 5.2 min (9,900 irreducible k-points) on 32 vCPUs (AMD EPYC).", "Together these used 7.1 vCPU-hours."]}}